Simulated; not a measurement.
{"formula": "Ti2Se3", "space_group": "Cc", "property": "altermagnetism and spin splitting", "method": {"name": "r²SCAN", "program": "The DFT code and BoltzTraP2 26.3.1", "known_error": "Its classing of a given order agreed with a second analysis for all 137 antiferromagnets in our tests, and r²SCAN overstated the largest splitting by 40% in the one metal that we set against photoemission (Yang et al., arXiv:2405.12575)."}, "notes": ["In the calculated order, spins are parallel out to 3.66 Å, and opposed in all of the Ti2–Ti3 pairs at 4.80 Å and in all of the Ti2–Ti4 pairs at 4.80 Å. An element's sites are numbered as they come in the structure. The real crystal's pattern can be another.", "The remaining notes are on the crystal's structure and ground state.", "Without a U, r²SCAN can turn an insulating sulfide or selenide with moments into a metal, as r²SCAN did GaV₄S₈ in our tests, though most such metals had no gap in HSE06 either."], "caution": "The crystal's structure or ground state is in some doubt; see the notes after the results.", "structure": {"cell": {"a": 10.838, "b": 6.252, "c": 12.517, "beta": 106.76}, "sites": [["Ti", "4a", 0, 0.0851, 0], ["Ti", "4a", 0.0893, 0.0846, 0.266], ["Ti", "4a", 0.1673, 0.4208, 0.4998], ["Ti", "4a", 0.3361, 0.0869, 0.0001], ["Se", "4a", 0.0443, 0.4162, 0.1288], ["Se", "4a", 0.1257, 0.2583, 0.8722], ["Se", "4a", 0.2092, 0.0825, 0.6251], ["Se", "4a", 0.2961, 0.2532, 0.3731], ["Se", "4a", 0.378, 0.4172, 0.1289], ["Se", "4a", 0.4546, 0.2453, 0.8727]], "relaxed_in": "r²SCAN", "starting_structure": "a guess, made by putting other elements into another crystal's structure, and relaxing or resizing it with learned potentials"}, "values": {"is_altermagnet": true, "largest_spin_moment_within_a_sphere_μB": 0.5, "wave_type": "d", "mean_splitting_in_the_top_1_eV_of_filled_states_eV": 0.025, "mean_splitting_in_the_bottom_1_eV_of_empty_states_eV": 0.026, "largest_splitting_in_those_filled_states_eV": 0.15, "largest_spin_polarisation_of_a_current_percent": null, "is_clearly_below_other_sorts_of_order": false, "best_other_order_less_best_altermagnet_meV_per_magnetic_atom": 0.2}, "ground_state": {"method": "r²SCAN", "program": "dft", "energy_above_hull_meV_per_atom": 6, "magnetic_order": "antiferromagnetic", "kind_of_order_is_decided_in_this_method": false}, "notes_on_the_results": {"notes": ["It is an altermagnet, of d-wave type. No translation or inversion takes one spin's atoms to the other's, but a glide reflection does. So the two spins' bands are split, with a sign that changes across two surfaces through Γ. Of the orders that were searched, the best that isn't an altermagnet lies within 4 meV per magnetic atom of it, which is too close to rank. An order that alternates from cell to cell is no altermagnet. For each of the 5 distinct ways to double the cell, the one that is most like this order was also run, with no atom moved from this order's own relaxed structure. The lowest of those, which alternates across the (001) planes, lies within 4 meV per magnetic atom of it, which is too close to rank. The energy that is given for the best other order counts the lowest of the doubled cells too.", "The splittings leave out spin–orbit coupling, and are between each band and the same band of the other spin at its k-point. A mean splitting is over a mesh of 251 k-points that is skewed to keep off the planes where symmetry allows no splitting. The largest splitting found in the top 1 eV of the filled states is 0.15 eV, between −0.18 and −0.03 eV from the Fermi level, at a point near k = (0.38, 0.08, −0.46). Bands are paired in order of energy, which understates a splitting where they cross. By BoltzTraP2, at 300 K and with one relaxation time for both spins, a current is polarised by 3% at most, which is less than the k-mesh resolves. Here k is in the reciprocal axes of the conventional cell.", "The remaining notes are on the crystal's structure and ground state.", "The crystal lies 6 meV per atom above another structure of this formula, one from OQMD in space group P2_1/m.", "The magnetic order is undecided, since the lowest states are too close to rank with confidence. DFT often gives a metal weak moments that the real one lacks, so this one's may not be real."]}, "run_times": {"this_property": ["r²SCAN single point with band energies (20 atoms, 240 k-points, bands at 125 k-points, spin-polarised): 3.7 min on 16 vCPUs (Intel Xeon).", "BoltzTraP2, band interpolation and Boltzmann transport for one spin (20 atoms, 9 bands, 290 irreducible k-points): 2 s on 16 vCPUs (Intel Xeon).", "r²SCAN single point, 7 runs (spin-polarised): from 66 s to 2.9 min (both of those: 40 atoms, 60 k-points) on 16 vCPUs, summing to 12 min.", "Together these used 4.2 vCPU-hours."]}}